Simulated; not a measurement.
{"formula": "Tl6WCl12", "space_group": "R-3", "property": "Bader charges", "method": {"name": "r²SCAN+rVV10, with Bader's analysis of the density", "program": "our DFT code", "known_error": "In our tests on over 100 crystals, our DFT code's and VASP's mean charges of an element differed by 0.01 e in the median, and by about 0.3 e at most, in perchlorates, where our DFT code's match a calculation with all the electrons."}, "notes": ["Sites are numbered by element in the order of the structure's list, and are given only where an element's atoms differ by 0.05 e or more.", "A Bader charge is not an oxidation state: in a salt it's usually smaller, and in an alloy it also counts how the atoms share the space.", "Our own script averages the atoms' charges, and gives any maximum of the density on a bond between two like atoms of a non-metal or metalloid to those atoms.", "The values leave out spin–orbit coupling."], "caution": "The crystal's structure or ground state is in some doubt; see the notes after the results.", "values": {"mean_charges_e": {"Tl": 0.76, "W": 2.36, "Cl": -0.57}, "charges_of_unlike_sites_e": {"Cl1": -0.65, "Cl2": -0.5}, "mean_basin_volumes_Å3": {"Tl": 31.3, "W": 11.3, "Cl": 30.3}}, "structure": {"cell": {"a": 12.949, "c": 11.685}, "sites": [["Tl", "18f", 0.0453, 0.2713, 0.6134], ["W", "3a", 0, 0, 0], ["Cl", "18f", 0.0354, 0.198, 0.3704], ["Cl", "18f", 0.0658, 0.1679, 0.8873]], "relaxed_in": "r²SCAN+rVV10", "starting_structure": "a calculated one from the Alexandria database"}, "ground_state": {"method": "r²SCAN+rVV10", "program": "our DFT code", "energy_above_hull_meV_per_atom": 75, "magnetic_order": "none"}, "notes_on_the_results": {"notes": ["The remaining notes are on the crystal's structure and ground state.", "At its size, the gap in r²SCAN+rVV10 is typically 20 to 40% too narrow, by our tests, and can be under half the real one."]}, "run_times": {"this_property": ["Our DFT code, r²SCAN+rVV10 single point with Bader charges (19 atoms, 100 k-points): 16 s on 16 vCPUs (Intel Xeon)."]}}